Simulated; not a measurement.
{"material": "amorphous SiO₂/largely crystalline HfO₂ with an oxide layer of 50% Ga and 50% Mo", "family": "dipole layers between amorphous silica and largely crystalline hafnia", "design": {"dopant": "Ga", "codopant": "Mo", "share": 50}, "added_cations_1e14_per_cm2": {"Ga": 3.63, "Mo": 3.63}, "method": "Learned potentials made this structure. NEP89 quenched the two films, and PET-MAD relaxed them, and then, with every mass set to 25 u, melted the middle of the stack at 5000 K, held it at 3200 K for 4.5 ps, cooled it to 1400 K in 9 ps and then to 100 K, and relaxed it. r²SCAN at 500 eV (PAW, Γ point, dipole correction) then relaxed it for up to 12 steps, towards 0.12 eV/Å. Atoms tagged 0 stayed where the potentials put them, and those tagged 2 moved as one body. The undoped stacks' and crystalline oxides' values were calculated beforehand in the DFT code, with the same PAW files. A threshold shift is the vacuum step of a blank, which is the same stack with a layer of HfO₂, less this stack's.", "check_against_measurements": "This method missed its check: for six elements, differences between mean shifts were 0.32 V off, where 0.25 was allowed and predicting no change gives 0.44. That supports a large change's direction, and not its size. The other quantities are unchecked. No measured shift was compared for Ga. No measured shift was compared for Mo.", "limits": "There is no silicon channel, gate metal or fixed charge, and the layer was put at the interface by hand. The potentials have no explicit long-range electrostatics. PET-MAD's energies favour large dipoles more than r²SCAN's do, so it probably exaggerates differences between layers. The slab's free faces can set its gap. The melt's height is fixed by an assumed volume for each oxide, which the added thickness mostly repeats.", "note": "This is one small glass. Its step scatters from glass to glass by 0.6 to 1.2 V, depending on the layer, so only the mean of many is a prediction. A state's shares are as the DFT code divides it among the atoms, and another division would give other shares.", "zero_of_the_shifts": "The blank only adds HfO₂ to HfO₂, which should shift nothing, yet its vacuum step lies 0.26 ± 0.05 V from that of the stack with no layer, for an unknown cause. So the zero of these shifts is unsure by about that much, and those from the blank were mostly more negative than the measured ones.", "threshold_shift_of_all_cells_V": {"mean": -0.004, "standard_error": 0.075, "cells": 128, "mean_from_the_stack_with_no_layer": 0.261}, "r2SCAN": {"vacuum_step_hafnia_less_silica_eV": -1.241, "slab_gap_eV": 2.413, "highest_filled_state_shares": {"O": 0.94, "Si": 0.01, "Hf": 0.03, "Mo": 0.0, "Ga": 0.02}, "lowest_empty_state_shares": {"O": 0.37, "Si": 0.01, "Hf": 0.02, "Mo": 0.59, "Ga": 0.01}, "threshold_shift_V": -0.367, "largest_force_left_eV_per_angstrom": 0.095, "dopants": {"Ga": {"effective_coordination_number": 3.92, "oxygen_bond_angstrom": 1.866, "share_of_its_oxygens_on_Si": 0.4, "share_of_its_oxygens_on_Hf": 0.53}, "Mo": {"effective_coordination_number": 4.02, "oxygen_bond_angstrom": 1.798, "share_of_its_oxygens_on_Si": 0.11, "share_of_its_oxygens_on_Hf": 0.61}}, "Si_O_Si_bridges": 42, "oxygens_on_one_Si": 12, "O_O_bonds": 0}, "structure_from_the_learned_potentials": {"cell_angstrom": [10.5, 10.5, 30.0], "elements": "O O O Si O Si O Si O O O Si Si O Si O Si O O Si O O O Si Si O O O Si Si O Si O Si O Si O Si O Si O O Si O Si O O O O Si O O O O O O O O O O Si O Si O Si O O O O O Si O Hf Hf O Hf O O O O O O Hf O Hf Hf O Hf O Hf O O O O O Hf Hf Hf O O Hf O Hf O O O O Hf Hf O O O Hf O O O Hf O O Hf O O O Hf O O O O O O Hf O Hf O O O Hf O O Hf O O Hf O O Mo O O O O O O O Mo Ga Ga Ga O O O O O Ga O O O Mo O Mo O", "tags": "11101001101000111110100100000011100101010110010010110101001111001000111022211212212212111122111211121212112121212212112221222121211121221212122111111111111111111111111111", "positions_angstrom": [[2.652, 5.642, 10.136], [10.384, 8.242, 17.926], [4.407, 0.32, 10.003], [3.048, 6.274, 8.697], [5.956, 6.236, 10.325], [3.704, 4.766, 6.232], [3.866, 1.414, 7.742], [3.89, 0.749, 11.466], [2.756, 7.557, 12.36], [5.513, 8.206, 5.617], [7.073, 5.271, 12.472], [8.765, 9.824, 6.55], [5.03, 0.634, 8.559], [2.208, 0.648, 5.794], [0.209, 2.674, 14.802], [8.379, 9.054, 12.195], [5.754, 7.459, 9.244], [9.52, 9.264, 9.768], [9.29, 2.132, 14.252], [8.962, 6.721, 6.741], [3.06, 10.081, 12.18], [8.94, 5.704, 8.021], [10.147, 10.12, 5.706], [1.708, 2.733, 12.346], [7.987, 1.631, 8.537], [7.657, 6.452, 5.771], [0.04, 3.918, 9.178], [5.44, 9.821, 7.668], [5.764, 9.775, 6.061], [8.961, 4.293, 8.818], [1.294, 7.584, 15.74], [8.308, 8.533, 10.658], [8.816, 1.83, 9.96], [3.611, 1.467, 6.142], [2.461, 5.691, 5.629], [7.396, 5.72, 10.956], [8.666, 0.412, 7.74], [5.348, 1.723, 13.792], [1.766, 6.825, 7.876], [0.507, 9.897, 9.361], [6.324, 6.992, 7.815], [7.999, 4.471, 10.113], [9.765, 1.681, 17.488], [6.371, 1.542, 8.61], [6.106, 6.777, 6.209], [1.395, 2.096, 13.813], [8.414, 3.063, 7.888], [5.112, 5.533, 5.806], [0.673, 1.025, 9.615], [1.471, 6.856, 6.267], [6.804, 8.628, 9.866], [1.517, 9.072, 10.358], [4.819, 0.511, 5.466], [2.293, 4.236, 12.766], [8.879, 8.308, 7.146], [2.886, 2.035, 11.498], [3.632, 4.993, 7.853], [3.628, 3.132, 5.82], [0.333, 2.286, 16.366], [8.331, 1.741, 16.645], [1.908, 8.967, 11.94], [8.501, 6.906, 10.777], [1.202, 9.896, 6.212], [1.726, 8.403, 5.732], [7.966, 2.321, 15.176], [1.096, 9.805, 7.816], [4.09, 7.516, 8.896], [7.354, 10.024, 5.733], [6.783, 1.473, 14.451], [0.356, 2.814, 11.498], [10.374, 2.393, 10.01], [10.402, 6.494, 5.999], [4.016, 9.483, 24.1], [9.273, 9.478, 24.113], [5.163, 0.73, 24.534], [0.22, 9.474, 19.806], [3.967, 4.863, 19.494], [0.237, 2.478, 22.716], [2.197, 6.324, 18.273], [5.489, 5.982, 22.716], [5.159, 4.233, 24.53], [1.377, 7.791, 20.873], [4.012, 5.979, 24.1], [8.019, 2.478, 22.53], [3.636, 9.371, 20.473], [1.354, 0.73, 22.998], [6.585, 4.311, 20.968], [5.574, 5.871, 20.247], [9.659, 2.465, 18.88], [5.919, 6.796, 16.85], [0.24, 9.48, 22.717], [8.014, 5.982, 22.529], [1.335, 0.639, 20.791], [10.181, 0.124, 17.796], [1.986, 3.149, 18.524], [1.349, 7.729, 22.994], [6.174, 4.964, 14.193], [5.578, 1.172, 19.121], [6.853, 7.488, 20.91], [2.723, 0.735, 24.473], [2.25, 2.366, 20.301], [10.416, 7.724, 24.528], [2.372, 6.078, 20.293], [5.159, 7.73, 24.531], [4.037, 7.341, 20.528], [6.784, 0.825, 20.882], [7.977, 0.73, 24.491], [2.429, 8.1, 17.305], [4.014, 2.479, 24.102], [7.788, 9.622, 18.237], [2.762, 5.976, 22.511], [9.254, 8.064, 20.331], [1.35, 4.228, 22.995], [2.768, 9.491, 22.513], [6.882, 2.611, 18.952], [5.494, 9.483, 22.721], [8.255, 2.951, 20.255], [9.085, 4.768, 20.222], [2.719, 4.231, 24.469], [9.271, 2.476, 24.112], [0.234, 5.977, 22.712], [1.622, 4.261, 20.922], [7.974, 7.731, 24.486], [6.604, 4.231, 23.012], [10.416, 4.227, 24.53], [5.44, 9.592, 19.69], [2.766, 2.478, 22.512], [0.236, 4.284, 14.568], [2.72, 7.732, 24.463], [9.24, 0.097, 20.352], [7.587, 9.466, 20.355], [4.272, 0.914, 14.694], [9.268, 5.976, 24.111], [5.061, 5.108, 16.171], [7.973, 4.229, 24.486], [8.023, 9.488, 22.53], [3.211, 4.292, 17.531], [10.42, 0.727, 24.533], [3.872, 1.122, 20.225], [6.608, 0.731, 23.015], [2.315, 9.254, 18.989], [5.493, 2.48, 22.722], [6.604, 7.731, 23.012], [4.344, 2.443, 17.894], [3.704, 8.67, 14.801], [8.985, 8.953, 17.045], [2.58, 0.09, 16.783], [5.217, 1.184, 12.292], [4.354, 7.844, 17.258], [6.478, 6.105, 18.576], [7.886, 7.588, 16.647], [5.281, 0.315, 17.193], [4.932, 3.328, 13.844], [0.368, 6.018, 15.36], [8.647, 6.397, 20.741], [3.23, 4.214, 14.489], [9.552, 8.675, 13.558], [9.257, 9.451, 15.311], [5.993, 7.015, 14.662], [4.22, 5.739, 13.312], [9.986, 5.738, 16.75], [0.679, 9.156, 12.916], [2.966, 5.75, 11.851], [3.171, 2.926, 15.878], [2.317, 5.253, 15.74], [7.499, 3.877, 15.142], [4.526, 7.737, 13.645], [9.796, 6.88, 14.16], [3.877, 1.18, 16.489], [5.366, 8.7, 12.554]]}, "structure_after_r2SCAN": {"cell_angstrom": [10.5, 10.5, 30.0], "elements": "O O O Si O Si O Si O O O Si Si O Si O Si O O Si O O O Si Si O O O Si Si O Si O Si O Si O Si O Si O O Si O Si O O O O Si O O O O O O O O O O Si O Si O Si O O O O O Si O Hf Hf O Hf O O O O O O Hf O Hf Hf O Hf O Hf O O O O O Hf Hf Hf O O Hf O Hf O O O O Hf Hf O O O Hf O O O Hf O O Hf O O O Hf O O O O O O Hf O Hf O O O Hf O O Hf O O Hf O O Mo O O O O O O O Mo Ga Ga Ga O O O O O Ga O O O Mo O Mo O", "tags": "11101001101000111110100100000011100101010110010010110101001111001000111022211212212212111122111211121212112121212212112221222121211121221212122111111111111111111111111111", "positions_angstrom": [[2.616, 5.665, 10.118], [10.342, 8.516, 17.715], [4.383, 0.318, 9.984], [3.048, 6.274, 8.697], [5.976, 6.284, 10.316], [3.704, 4.766, 6.232], [3.866, 1.414, 7.742], [3.887, 0.877, 11.407], [2.755, 7.712, 12.301], [5.513, 8.206, 5.617], [7.172, 5.404, 12.44], [8.765, 9.824, 6.55], [5.03, 0.634, 8.559], [2.208, 0.648, 5.794], [0.233, 2.888, 14.676], [8.32, 9.16, 12.097], [5.752, 7.492, 9.226], [9.536, 9.316, 9.728], [9.32, 2.346, 14.1], [8.962, 6.721, 6.741], [3.026, 10.258, 12.162], [8.94, 5.704, 8.021], [10.147, 10.12, 5.706], [1.744, 2.871, 12.276], [7.987, 1.631, 8.537], [7.657, 6.452, 5.771], [0.04, 3.918, 9.178], [5.44, 9.821, 7.668], [5.764, 9.775, 6.061], [8.961, 4.293, 8.818], [1.27, 7.861, 15.51], [8.298, 8.601, 10.579], [8.817, 1.841, 9.961], [3.611, 1.467, 6.142], [2.461, 5.691, 5.629], [7.438, 5.794, 10.908], [8.666, 0.412, 7.74], [5.396, 1.956, 13.627], [1.766, 6.825, 7.876], [0.517, 9.94, 9.344], [6.324, 6.992, 7.815], [8.006, 4.502, 10.11], [9.724, 1.941, 17.352], [6.371, 1.542, 8.61], [6.106, 6.777, 6.209], [1.426, 2.249, 13.741], [8.414, 3.063, 7.888], [5.112, 5.533, 5.806], [0.685, 1.064, 9.593], [1.471, 6.856, 6.267], [6.801, 8.679, 9.79], [1.552, 9.135, 10.317], [4.819, 0.511, 5.466], [2.334, 4.38, 12.665], [8.879, 8.308, 7.146], [2.908, 2.182, 11.398], [3.632, 4.993, 7.853], [3.628, 3.132, 5.82], [0.309, 2.52, 16.244], [8.319, 1.892, 16.481], [1.907, 9.116, 11.902], [8.527, 6.981, 10.688], [1.202, 9.896, 6.212], [1.726, 8.403, 5.732], [7.995, 2.498, 15.02], [1.096, 9.805, 7.816], [4.09, 7.516, 8.896], [7.354, 10.024, 5.733], [6.826, 1.66, 14.267], [0.362, 2.874, 11.473], [10.375, 2.412, 10.004], [10.402, 6.494, 5.999], [3.803, 9.889, 23.836], [9.06, 9.884, 23.848], [4.95, 1.136, 24.27], [0.084, 9.847, 19.578], [3.817, 5.238, 19.28], [0.024, 2.884, 22.451], [2.102, 6.698, 18.029], [5.275, 6.388, 22.451], [4.946, 4.639, 24.265], [1.161, 8.157, 20.614], [3.799, 6.386, 23.835], [7.806, 2.885, 22.265], [3.525, 9.784, 20.255], [1.141, 1.136, 22.733], [6.38, 4.692, 20.711], [5.386, 6.273, 20.034], [9.56, 2.779, 18.707], [5.866, 7.119, 16.67], [0.026, 9.886, 22.453], [7.801, 6.388, 22.264], [1.15, 1.041, 20.534], [10.164, 0.4, 17.685], [1.833, 3.564, 18.285], [1.136, 8.135, 22.729], [6.244, 5.168, 14.136], [5.431, 1.588, 18.909], [6.651, 7.901, 20.662], [2.51, 1.141, 24.208], [2.076, 2.758, 20.058], [10.203, 8.131, 24.263], [2.184, 6.479, 20.039], [4.945, 8.137, 24.266], [3.852, 7.741, 20.315], [6.644, 1.256, 20.62], [7.764, 1.137, 24.226], [2.354, 8.486, 17.077], [3.8, 2.886, 23.838], [7.702, 9.91, 17.971], [2.549, 6.383, 22.246], [9.058, 8.42, 20.051], [1.137, 4.634, 22.731], [2.555, 9.897, 22.248], [6.76, 2.997, 18.654], [5.281, 9.889, 22.456], [8.085, 3.304, 20.006], [8.906, 5.118, 20.019], [2.506, 4.638, 24.204], [9.058, 2.882, 23.848], [0.021, 6.383, 22.448], [1.438, 4.662, 20.66], [7.76, 8.137, 24.221], [6.391, 4.637, 22.747], [10.203, 4.633, 24.265], [5.316, 10.002, 19.433], [2.553, 2.884, 22.247], [0.269, 4.496, 14.436], [2.507, 8.138, 24.198], [9.082, 0.451, 20.13], [7.439, 9.844, 20.088], [4.263, 1.212, 14.515], [9.055, 6.382, 23.847], [5.062, 5.397, 16.008], [7.76, 4.636, 24.221], [7.81, 9.894, 22.265], [3.109, 4.652, 17.342], [10.207, 1.134, 24.268], [3.713, 1.503, 20.033], [6.395, 1.138, 22.75], [2.217, 9.623, 18.782], [5.28, 2.887, 22.457], [6.39, 8.137, 22.748], [4.168, 2.768, 17.716], [3.8, 8.957, 14.587], [8.923, 9.189, 16.851], [2.535, 0.321, 16.508], [5.244, 1.359, 12.151], [4.274, 8.137, 17.055], [6.389, 6.482, 18.412], [7.877, 7.791, 16.475], [5.226, 0.705, 16.991], [5.022, 3.56, 13.699], [0.386, 6.255, 15.183], [8.448, 6.762, 20.472], [3.297, 4.501, 14.336], [9.517, 8.854, 13.438], [9.202, 9.699, 15.13], [6.059, 7.27, 14.491], [4.267, 5.94, 13.207], [10.053, 5.987, 16.602], [0.653, 9.326, 12.832], [2.984, 5.916, 11.794], [3.114, 3.232, 15.677], [2.345, 5.581, 15.524], [7.529, 4.049, 15.066], [4.585, 7.946, 13.48], [9.749, 7.069, 14.01], [3.793, 1.49, 16.279], [5.356, 8.854, 12.296]]}, "run_times": ["melt and quench of 2 cells with the learned potential PET-MAD, 64 runs (170 atoms): 2,516 to 6,238 s each on 4 vCPUs (AMD EPYC, Intel Xeon).", "r²SCAN relaxation, 128 runs (170 atoms): 104 to 777 s each on 16 vCPUs (AMD EPYC, Intel Xeon).", "HSE06 single point, 4 runs (170 atoms): 717 to 987 s each on 16 vCPUs (AMD EPYC, Intel Xeon)."]}